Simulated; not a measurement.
{"formula": "Ti3IrSe8", "space_group": "R-3m", "property": "plasma frequency and Fermi velocity", "method": {"name": "r²SCAN+rVV10", "program": "The DFT code and BoltzTraP2 26.3.1", "known_error": "In our tests on 28 metals, its plasma frequencies missed the measured ones by 13% in the median and were mostly too high, most of all in the magnets Fe and FeSn, at 1.7 and 2.6 times the measured."}, "notes": ["BoltzTraP2 interpolated the bands from 627 irreducible k-points. The sums over the Fermi surface are at 300 K, without spin–orbit coupling. The plasma frequency is Drude's, unscreened. All electrons are taken to have one mean free path λ, which isn't calculated. Correlations that make electrons heavier are left out."], "values": {"plasma_frequency_eV": 2.7, "rms_fermi_velocity_1e5_m_per_s": 4.3, "resistivity_times_mean_free_path_1e-16_ohm_m2": 29.5, "lowest_plasma_frequency_eV": 0.23, "highest_plasma_frequency_eV": 3.3, "resistivity_times_mean_free_path_along_best_axis_1e-16_ohm_m2": 19.7, "resistivity_times_mean_free_path_along_worst_axis_1e-16_ohm_m2": null}, "structure": {"cell": {"a": 6.932, "c": 19.068}, "sites": [["Ti", "9d", 0.5, 0, 0.5], ["Ir", "3b", 0, 0, 0.5], ["Se", "6c", 0, 0, 0.2486], ["Se", "18h", 0.165, 0.835, 0.5817]], "relaxed_in": "r²SCAN+rVV10", "starting_structure": "a calculated one from the Alexandria database"}, "ground_state": {"method": "r²SCAN+rVV10", "program": "dft", "energy_above_hull_meV_per_atom": 59, "magnetic_order": "none"}, "notes_on_the_results": {"notes": ["The plasma frequency is 3.30 eV in the ab plane and 0.23 along c, with a root mean square of 2.70. On their own k-mesh, these sums have 0.33 states per eV and atom at the Fermi level.", "The resistivity times λ is 19.7 × 10⁻¹⁶ Ω m² in the ab plane and 3700 along c, with a harmonic mean of 29.5. A product of over 999 isn't given as a value, since it is only rough, and the k-mesh's noise can make it far too low."]}, "run_times": {"this_property": ["r²SCAN+rVV10 single point with band energies, 7 runs (12 atoms, 200 k-points): from 7 s (bands at 40 k-points) to 31 s (bands at 627 k-points) on 16 vCPUs (AMD EPYC), summing to 2.4 min.", "BoltzTraP2, band interpolation and Boltzmann transport, 4 runs (12 atoms, 5 bands): from 3 s (40 irreducible k-points) to 4 s (627 irreducible k-points) on 4 vCPUs (AMD EPYC), summing to 13 s.", "Together these used 40 vCPU-minutes."]}}